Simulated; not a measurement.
{"molecule": "Nb(NtBu)H3", "what": "The cross section and rate for the ionisation of (tert-butylimido)trihydridoniobium by electrons, with its polarisability, in the gas", "formula": "C4H12NNb", "ligands": {"NtBu": "tert-butylimido"}, "about": "Each species is calculated as one molecule in vacuum, in its lowest form found. Molecules are chosen to fill series, and some have never been made.", "series": ["The ions of M(NtBu)H3, in the gas", "The ions of Nb(NtBu)X3, in the gas", "The ions of Nb(NtBu)Hₙ, in the gas"], "method": {"structure": "The lowest form found of the neutral, a singlet, from starts that the learned potential OrbMol-v2 proposed. It was relaxed in ωB97X-D3(BJ), in PySCF.", "cross_section": "The binary-encounter-Bethe (BEB) model of Kim and Rudd (Phys. Rev. A 50, 3954), a formula with no fitted constant, on the binding and kinetic energies of Hartree–Fock orbitals from PySCF 2.15.1. Those are in def2-TZVP. The level with the largest share (99%) of the orbital that ωB97X-D3(BJ)'s ion lacks is moved to ωB97M-V's vertical ionisation energy, as is any that lies above that, and the others keep Hartree–Fock's energies, which are often too deep. The rates depend strongly on those levels, so they're rougher than the peak. It's the total over all the ions that a collision gives, but leaves out excitation followed by autoionisation. Orbitals of like energies are listed together. Atoms beyond Ne have that basis uncontracted, and SBKJC core potentials, after Huo and Kim (Chem. Phys. Lett. 319, 576). Ionisation from those cores is left out.", "on_G₀W₀'s_levels": "The same sum, on ωB97X-D3(BJ)'s orbitals in that basis, with their binding energies from PySCF's G₀W₀ (density-fitted, by analytic continuation), and with no level moved. Each estimates a band of the photoelectron spectrum, without spin–orbit coupling, though beyond about 20 eV a real band often breaks up into satellites. Levels that DFT puts deeper than 40 eV only keep DFT's energies, and are marked so. A level's make-up is Löwdin's, in the free atoms' orbitals.", "dipole_and_polarisability": "ωB97M-V without its VV10 term, in PySCF, with all electrons in x2c-TZVPPall and diffuse functions. The polarisability is the electronic part alone, from the dipole in small static fields."}, "checks_against_measurements": ["On 1 measured peak cross section of a transition metal's compound, BEB on Hartree–Fock's levels is off by 0.30 Å² (2.0%), but that is too few to judge. BEB on G₀W₀'s levels is off by 9.7%.", "The rates, and the cross sections away from the peak, aren't checked.", "On 23 measured first photoelectron bands of transition metals' compounds (mostly closed shells), G₀W₀ is off by a mean of 0.25 eV (2.6%) and at most 0.7 eV, which passes the limit of 5% that was set beforehand. Their deeper levels aren't checked.", "On 16 measured polarisabilities (of hydrides, halides, three metallocenes and OsO4), ωB97M-V is off by a mean of 0.31 Å³ (3.6%), which passes the limit of 6% that was set beforehand, as do its trends. It had no case like this one, so this counts as unchecked."], "vertical_ionisation_energy_eV": {"ωB97M-V": 9.74, "PBE0-D3(BJ)": 9.56, "r²SCAN-D4": 9.44, "B2GP-PLYP-D3(BJ)": 10.09, "CCSD(T)": 10.03}, "Hartree–Fock_orbitals_[binding_eV,kinetic_eV,electrons]": [[10.8, 38.9, 4, "moved to the ionisation energy"], [11.8, 24.2, 4], [12.4, 15.6, 2], [13.3, 33.1, 4], [13.8, 40.4, 2], [14.0, 28.5, 2], [14.9, 26.9, 4], [16.6, 27.1, 4], [16.9, 33.2, 2], [19.9, 42.5, 2], [25.5, 34.8, 4], [26.6, 48.2, 2], [31.5, 42.7, 2], [46.9, 45.8, 4], [47.9, 44.5, 2], [76.6, 31.0, 2], [305.7, 435.9, 8], [423.4, 602.0, 2]], "BEB_cross_section_Å²": {"10 eV": 0.0615, "12 eV": 0.605, "15 eV": 2.57, "20 eV": 6.87, "30 eV": 12.8, "50 eV": 17.5, "70 eV": 18.4, "100 eV": 17.9, "200 eV": 14.1, "500 eV": 8.25, "1000 eV": 4.99}, "its_peak": {"eV": 72, "Å²": 18.4}, "BEB_rate_coefficient_for_Maxwellian_electrons_m³_per_s": {"kT = 2 eV": {"value": 4.2e-16, "with_the_methods'_highest_and_lowest_ionisation_energies": [3.7e-16, 4.7e-16]}, "kT = 3 eV": {"value": 3.6e-15, "with_the_methods'_highest_and_lowest_ionisation_energies": [3.3e-15, 3.8e-15]}, "kT = 5 eV": {"value": 2.4e-14, "with_the_methods'_highest_and_lowest_ionisation_energies": [2.3e-14, 2.5e-14]}, "kT = 10 eV": {"value": 1.3e-13, "with_the_methods'_highest_and_lowest_ionisation_energies": [1.3e-13, 1.3e-13]}}, "on_G₀W₀'s_levels": {"G₀W₀_levels_[binding_eV,kinetic_eV,electrons,make-up]": [[10.0, 39.6, 4, "45% N 2p, 22% Nb 4d"], [10.7, 26.5, 4, "52% H 1s, 38% Nb 4d"], [11.4, 15.9, 2, "60% H 1s, 25% Nb 5s"], [12.5, 33.8, 4, "59% C 2p, 28% H 1s"], [12.7, 41.7, 2, "40% C 2p, 24% N 2p"], [13.3, 29.2, 2, "57% C 2p, 41% H 1s"], [14.1, 27.6, 4, "57% C 2p, 34% H 1s"], [15.4, 27.8, 4, "65% C 2p, 23% H 1s"], [15.6, 34.8, 2, "47% C 2p"], [17.8, 43.2, 2, "29% C 2p, 22% H 1s"], [22.5, 35.6, 4, "47% C 2s, 32% H 1s"], [23.0, 48.6, 2, "32% N 2s, 24% C 2s"], [26.9, 43.1, 2, "47% C 2s, 22% N 2s"], [41.9, 45.2, 6, "96% Nb 4p", "DFT's"], [67.1, 31.1, 2, "95% Nb 4s", "DFT's"], [279.8, 435.5, 8, "99% C 1s", "DFT's"], [392.2, 601.3, 2, "100% N 1s", "DFT's"]], "BEB_cross_section_Å²": {"12 eV": 0.843, "15 eV": 3.41, "20 eV": 8.3, "30 eV": 14.7, "50 eV": 19.6, "70 eV": 20.4, "100 eV": 19.7, "200 eV": 15.4, "500 eV": 8.98, "1000 eV": 5.42}, "its_peak": {"eV": 70, "Å²": 20.4}, "BEB_rate_coefficient_for_Maxwellian_electrons_m³_per_s": {"kT = 2 eV": 5.2e-16, "kT = 3 eV": 4.4e-15, "kT = 5 eV": 2.9e-14, "kT = 10 eV": 1.5e-13}, "agreement": "Its first level, at 10.05 eV, is 3% above ωB97M-V's vertical ionisation energy without its spin–orbit shift. Its peak is 11% above that on Hartree–Fock's levels, and its rate at kT = 3 eV is 24% above theirs."}, "in_ωB97M-V": {"dipole_moment_D": 0.68, "mean_polarisability_Å³": 16.1}, "atoms_in_ωB97X-D3(BJ)_Å": "Nb 0.000 0.000 0.000; C -1.737 -3.429 0.773; C -2.281 -1.999 0.891; C -3.484 -1.797 -0.038; C -2.656 -1.679 2.344; N -1.235 -1.083 0.482; H -2.506 -4.157 1.076; H -0.856 -3.559 1.419; H -1.441 -3.643 -0.266; H -3.201 -1.999 -1.083; H -3.852 -0.762 0.029; H -4.303 -2.479 0.242; H -3.017 -0.643 2.427; H -3.451 -2.357 2.692; H -1.781 -1.797 3.001; H 0.281 -0.527 -1.681; H 1.279 -0.393 1.179; H -0.819 1.570 0.212", "run_times": ["ωB97X-D3(BJ) relaxations of a neutral species, with its vibrations, and its single points in four functionals and with spin–orbit coupling, and its ions at that structure, its Hartree–Fock orbitals and its dipole in small fields, in PySCF (18 atoms): 966 s on 8 vCPUs (AMD EPYC).", "ωB97X-D3(BJ) single points of a neutral and its cation, with the neutral's Hartree–Fock orbitals and G0W0 levels, in PySCF (18 atoms): 86 s on 8 vCPUs (AMD EPYC)."]}